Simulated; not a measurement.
{"formula": "Cd4Se3S", "space_group": "Pmn2_1", "property": "lattice thermal conductivity", "of": {"temperature_K": 600}, "method": {"name": "the phonons' Boltzmann equation with three-phonon, four-phonon and isotope scattering, and wave-like tunnelling between branches, on forces from r²SCAN+rVV10", "program": "The DFT code, phono3py 4.13 and FourPhonon 1.3, with our own scripts for the force constants", "known_error": "In our tests near 300 K, some in PBEsol, crystals that were too anharmonic for this method or had imaginary modes came out at 0.3 to 4 times the measured value."}, "notes": ["Se and S are ordered here on sites with like surroundings, over which a real sample may mix them at random. The conductivity is the ordered model's. Scattering by disorder is left out, so the disordered alloy's may be several times lower, above all where it mixes unlike masses.", "An element's sites are numbered in the order in which the structure lists them.", "Wavevectors q are in the reciprocal axes of the conventional cell.", "The remaining notes are on the crystal's structure and ground state.", "The gap in r²SCAN+rVV10 is typically 20 to 30% too narrow, by our tests."], "caution": "Some of these results are doubtful; see the notes after them.", "structure": {"cell": {"a": 8.544, "b": 7.399, "c": 6.966}, "sites": [["Cd", "2a", 0, 0.1551, 0], ["Cd", "2a", 0, 0.83, 0.4846], ["Cd", "4b", 0.2437, 0.6707, 0.0009], ["Se", "2a", 0, 0.1633, 0.6203], ["Se", "4b", 0.2491, 0.3324, 0.1211], ["S", "2a", 0, 0.8316, 0.1202]], "relaxed_in": "r²SCAN+rVV10", "starting_structure": "a calculated one from the Alexandria database"}, "values": {"conductivity_W_per_m_K": null}, "ground_state": {"method": "r²SCAN+rVV10", "program": "dft", "energy_above_hull_meV_per_atom": 2, "magnetic_order": "none"}, "notes_on_the_results": {"notes": ["The conductivity isn't settled, since in displacements as large as thermal motion's at 600 K the cubic forces are 33.5% of the harmonic ones, and we trust force constants of the lattice at rest only up to 30%. Its phonons' widths are on average 6.7% of their frequencies. The fitted force constants give no imaginary phonon.", "The solution itself came to 1.83 W/(m K), as a mean over directions. That and the figures below may be far off, and count as no values. In our tests, crystals that were too anharmonic mostly came out at 0.4 to 0.9 times their measured conductivities, but CuI at 4 times. The force constants were fitted to the forces in 86 randomly displaced supercells, with Born charges found by perturbation theory with r²SCAN.", "By direction, the solution came to 1.76 W/(m K) along a, 1.74 along b and 2.00 along c.", "The heat capacity is 1.49 MJ/(m³ K). In displacements as large as classical thermal motion's, the cubic forces are 34% of the harmonic ones. The strongest bonds set that figure, which says little of a loosely held atom. Over all the modes, most of which carry little heat, the phonons' widths are on average 6.7% of their frequencies, and would be 3.6% without four-phonon scattering. Four-phonon collisions make 50% of the scattering of those that carry the heat.", "Half of the heat is carried by phonons below 24 cm⁻¹, and nine tenths below 71, in a spectrum that reaches 284 and whose widest gap runs from 201 to 266. Half is carried by free paths of over 55 nm, in modes that hold 0.59% of the heat capacity. Half is carried by phonons that are faster than 1.5 km/s, and half by those that live longer than 32 ps. These medians follow whichever modes still carry the heat, so more scattering can raise them.", "By frequency, in steps of 20 cm⁻¹ from zero, the shares of the heat are 29, 50, 8, 4, 3 and 4%, with 1% above 120. By branch, counted from the lowest at each wavevector, the first 6 carry 24, 29, 22, 2, 2 and 1%, and the other 42 together 20%.", "These are the 8 modes with the largest shares of the heat on this mesh of 441 wavevectors, each with its number of equivalent wavevectors, its frequency, speed and lifetime, and their joint share: branch 3 at q = (0, 1/7, 0), ×2, 24 cm⁻¹, 3.6 km/s, 63 ps, 4.5%; branch 3 at q = (1/7, 0, 0), ×2, 20 cm⁻¹, 3.6 km/s, 70 ps, 4.0%; branch 3 at q = (0, 0, 1/9), ×2, 22 cm⁻¹, 4.1 km/s, 56 ps, 3.9%; branch 3 at q = (1/7, 0, 1/9), ×4, 28 cm⁻¹, 3.5 km/s, 32 ps, 3.0%; branch 2 at q = (0, 1/7, 1/9), ×4, 15 cm⁻¹, 2.1 km/s, 73 ps, 2.8%; branch 2 at q = (1/7, 1/7, 1/9), ×8, 16 cm⁻¹, 1.8 km/s, 58 ps, 2.7%; branch 2 at q = (1/7, 0, 1/9), ×4, 14 cm⁻¹, 2.1 km/s, 68 ps, 2.3%; branch 3 at q = (1/7, 1/7, 0), ×4, 31 cm⁻¹, 3.3 km/s, 24 ps, 2.2%. The modes nearest Γ also stand for the longer waves that the mesh misses, so their shares, and those of the lowest frequencies, depend on the mesh. The four-phonon rates are sampled at random, so the lifetime and share of a mode that is scattered mostly that way can be far off.", "It would be 170% higher without four-phonon scattering, 1% higher with one isotope of each element, and the same by relaxation times, which treat every collision as resisting the flow. The rise without four-phonon scattering is more than those collisions' share suggests, partly since it rests on modes with little other scattering, which are sampled coarsely. Tunnelling between modes gives 10% of it, or 0.18 W/(m K), which is left out of the shares of the heat above. Our own correction for the longest sound waves, which phono3py's mesh samples poorly, gives 15% of the conductivity. In grains of 100 nm, whose walls scatter every phonon, it is 1.20 W/(m K), or 66% as much. Of the heat in those grains, tunnelling aside, half is carried below 30 cm⁻¹ and nine tenths below 94, and the lowest three branches carry 60%. With the bulk crystal's tunnelling, the conductivity within such a grain is 1.16 W/(m K) along a, 1.15 along b and 1.29 along c. Tunnelling isn't calculated again for the mean values without four-phonon scattering, with one isotope of each element and in grains, but is held at 0.18 W/(m K).", "By the fitted force constants, the lowest optical mode at Γ is 32 cm⁻¹, moving the atoms mostly along a, with 65% of its kinetic energy on Cd (31% on Cd2 and 30% on Cd1) and 34% on Se (33% on Se2); and the lowest mode of the waves that double the cell, at q = (0, 1/2, 0), is 26 cm⁻¹, moving the atoms mostly along a, with 65% of its kinetic energy on Cd (23% on Cd1 and 23% on Cd2) and 33% on Se (27% on Se2). Under 40 cm⁻¹ the fit can be off by tens of cm⁻¹, and can hide a weak instability.", "At 600 K its phonons are strongly damped. Heat then also shifts their frequencies, which is left out, and can change the value by a third or more.", "A separate calculation of its harmonic spectrum, by frozen waves, found no imaginary mode at its own wavevectors."]}, "run_times": {"this_property": ["Drawing of randomly displaced supercells: 2 s on 4 vCPUs (Intel Xeon).", "r²SCAN+rVV10 single point, 50 runs: from 13 s (48 atoms, 4 k-points) to 92 s (80 atoms, 6 k-points) on 16 vCPUs, summing to 26 min.", "r²SCAN+rVV10 single point, 4 runs: from 3 s (80 atoms, 4 k-points) to 4 s (80 atoms, 9 k-points) on one H100 GPU, summing to 15 s.", "r²SCAN+rVV10 single point, 36 runs: from 27 s (48 atoms, 4 k-points) to 6.0 min (64 atoms, 4 k-points) on 4 vCPUs, summing to 65 min.", "r²SCAN DFPT permittivity and Born charges with their ground state (16 atoms, 54 k-points, 250-point k-mesh for the density and further k-points of its own for the field's response): 12 s on one H100 GPU.", "phono3py and FourPhonon, phonon Boltzmann transport with three-phonon scattering and randomly sampled four-phonon processes, after a fit of force constants to given forces (16 atoms, 441 three-phonon q-points): 3.1 min on 16 vCPUs (Intel Xeon).", "Together these used 12 vCPU-hours and 27 s of an H100."]}}